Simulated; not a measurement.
{"formula": "Ba2ZnB6O12", "space_group": "P-1", "property": "surface energy and band edges", "of": {"face": "(0 0 1)", "termination": "Zn, with O at 0.10 Å beneath it as cut"}, "method": {"name": "r²SCAN on a slab, with HSE06 for the band edges that are marked so", "program": "dft", "known_error": "In our tests on ten faces, ionisation energies were on average 0.4 eV off in HSE06 and 0.8 in r²SCAN, and up to 1.1 and 1.7 too low (MgO), and seven faces' affinities 0.3 and 0.4 eV off on average, and up to 0.9 and 1.2; the surface energy is untested."}, "notes": ["The cut breaks 4.5 Zn–O (2.13 Å) bonds per nm², for the two new faces together.", "The slab is bare and stoichiometric. A learned potential (PET-OMat) chose its cut and starting positions, from which r²SCAN relaxed it, with its middle held. A reconstruction may have been missed.", "The remaining notes are on the crystal's structure and ground state.", "The gap in r²SCAN is typically 20 to 30% too narrow, by our tests."], "values": {"surface_energy_J_per_m2": 0.18, "ionisation_energy_eV": 6.01, "electron_affinity_eV": 1.17, "ionisation_energy_hse06_eV": 6.82, "electron_affinity_hse06_eV": 0.79, "gap_at_face_eV": 4.84, "tensile_surface_stress_averaged_over_directions_N_per_m": 0.4, "outer_atoms_move_out_from_slab_middle_A": {"Zn": -0.34}}, "structure": {"cell": {"a": 7.163, "b": 7.203, "c": 11.794, "alpha": 96.45, "beta": 94.33, "gamma": 119.74}, "sites": [["Ba", "2i", 0.1544, 0.3182, 0.4467], ["Ba", "2i", 0.2364, 0.4192, 0.7915], ["Zn", "2i", 0.3927, 0.8626, 0.086], ["B", "2i", 0.1226, 0.0488, 0.132], ["B", "2i", 0.1338, 0.8232, 0.8811], ["B", "2i", 0.2498, 0.4292, 0.1238], ["B", "2i", 0.2501, 0.9204, 0.3753], ["B", "2i", 0.3615, 0.8275, 0.6299], ["B", "2i", 0.4957, 0.2167, 0.6308], ["O", "2i", 0.0387, 0.3879, 0.1279], ["O", "2i", 0.0537, 0.8904, 0.3813], ["O", "2i", 0.0888, 0.9861, 0.8679], ["O", "2i", 0.1477, 0.8778, 0.1267], ["O", "2i", 0.1948, 0.6301, 0.6276], ["O", "2i", 0.2894, 0.2601, 0.1345], ["O", "2i", 0.2943, 0.7512, 0.3713], ["O", "2i", 0.3303, 0.0062, 0.6373], ["O", "2i", 0.3374, 0.86, 0.9054], ["O", "2i", 0.4127, 0.6174, 0.1072], ["O", "2i", 0.4266, 0.1296, 0.3756], ["O", "2i", 0.4612, 0.3799, 0.6265]], "relaxed_in": "r²SCAN", "starting_structure": "a measured one from the Crystallography Open Database", "slab": {"atoms": 84, "thickness_A": 23.2, "surface_cell": {"a": 7.16, "b": 7.21, "gamma": 60.1}}}, "ground_state": {"method": "r²SCAN", "program": "dft", "energy_above_hull_meV_per_atom": 11, "magnetic_order": "none"}, "run_times": {"this_property": ["The learned potential PET-OMat, first guess at the structure, which DFT may not use (42 atoms): 14 s on 4 vCPUs (Intel Xeon).", "The learned potential PET-OMat, screening and relaxations of candidate slabs, 4 runs: from 9 s (at most 128 atoms) to 19 min (at most 128 atoms, 13 faces) on 16 vCPUs (AMD EPYC), summing to 36 min.", "r²SCAN relaxation in a fixed cell, 5 runs (cell with vacuum): from 22 s (42 atoms, 9 k-points, 6 steps) to 2.7 min (252 atoms, 3 k-points, 7 steps) on 16 vCPUs (AMD EPYC), summing to 7.1 min.", "r²SCAN single point, 8 runs: from 10 s (42 atoms, 3×3×3 k-mesh) to 90 s (252 atoms, 3 k-points, cell with vacuum) on 16 vCPUs (AMD EPYC), summing to 4.8 min.", "r²SCAN single point (42 atoms, 4 k-points, cell with vacuum): 24 s on 4 vCPUs (AMD EPYC).", "r²SCAN single point with band energies, 3 runs: from 10 s (42 atoms, 18 k-points, bands at 1 k-point) to 4.7 min (252 atoms, 3 k-points, bands at 11 k-points, cell with vacuum) on 16 vCPUs (AMD EPYC), summing to 5.8 min.", "HSE06 single point with band energies (42 atoms, 18 k-points, bands at 2 k-points): 40 s on 32 vCPUs (AMD EPYC).", "HSE06 single point, 2 runs (cell with vacuum): 29 s (42 atoms, 4 k-points) and 3.9 min (168 atoms, 2 k-points) on 16 vCPUs (AMD EPYC).", "Together these used 16 vCPU-hours.", "These runs were for 3 cuts of its faces together."]}}